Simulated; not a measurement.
{"series": "Responses to fields and strains: Al0.75Sc0.25N with 8 X on cation sites, in a cell of 48 formula units, as a film at -1% strain", "what_changes": "the element X", "about": "These values are gathered from the members' own records, and the series may have further members that aren't given here. A pair of members is compared in the methods that have both. The methods disagree on it if two put it in opposite orders, each by more than any stated margin, and it's otherwise too close to tell if one is within that margin. Signs are counted likewise. A percentage is null where the mean size is within the margin. Agreement between methods doesn't show that they're right.", "quantities": [{"quantity": "the wurtzite phase's static permittivity along c", "methods_and_checks": ["DFT, for one domain at 0 K, from structures that the learned potential PET-MAD proposed. Each functional has its own relaxations. Against measurements, the static permittivity of stress-free cells in r²SCAN+rVV10 had errors of −35 to +15% (9 values) in AlN and its alloys."], "members": [{"member": "Y", "r²SCAN+rVV10": 13.7, "r²SCAN": 13.73, "PBEsol": 14.64, "LDA": 14.42}, {"member": "La", "r²SCAN+rVV10": 15.67, "r²SCAN": 15.83, "PBEsol": 16.57, "LDA": 16.28}, {"member": "Ga", "r²SCAN+rVV10": 11.48, "r²SCAN": 11.52, "PBEsol": 12.17, "LDA": 11.91}], "agreement": {"margin": 0.05, "all methods": {"on_each_member's_sign": {"agree": 3, "disagree": 0}, "on_each_pair's_order": {"agree": 3, "disagree": 0}}, "r²SCAN against r²SCAN+rVV10": {"on_each_member's_sign": {"agree": 3, "disagree": 0}, "on_each_pair's_order": {"agree": 3, "disagree": 0}, "mean_difference": 0.0767, "mean_absolute_difference_as_percent_of_the_mean_size": 0.6, "mean_absolute_difference_in_changes_between_members_as_percent_of_their_mean_size": 3.1}, "PBEsol against r²SCAN+rVV10": {"on_each_member's_sign": {"agree": 3, "disagree": 0}, "on_each_pair's_order": {"agree": 3, "disagree": 0}, "mean_difference": 0.843, "mean_absolute_difference_as_percent_of_the_mean_size": 6.2, "mean_absolute_difference_in_changes_between_members_as_percent_of_their_mean_size": 6.0}, "LDA against r²SCAN+rVV10": {"on_each_member's_sign": {"agree": 3, "disagree": 0}, "on_each_pair's_order": {"agree": 3, "disagree": 0}, "mean_difference": 0.587, "mean_absolute_difference_as_percent_of_the_mean_size": 4.3, "mean_absolute_difference_in_changes_between_members_as_percent_of_their_mean_size": 6.9}}}, {"quantity": "the wurtzite phase's e33, in C/m²", "methods_and_checks": ["DFT, for one domain at 0 K, from structures that the learned potential PET-MAD proposed. Each functional has its own relaxations. Against measurements, the constants e of stress-free cells in r²SCAN+rVV10 had errors of −13 to +24% (14 values) in AlN and its alloys."], "members": [{"member": "Y", "r²SCAN+rVV10": 2.27, "r²SCAN": 2.18, "PBEsol": 2.42, "LDA": 2.56}, {"member": "La", "r²SCAN+rVV10": 1.72, "r²SCAN": 1.68, "PBEsol": 1.87, "LDA": 1.97}, {"member": "Ga", "r²SCAN+rVV10": 1.74, "r²SCAN": 1.66, "PBEsol": 1.78, "LDA": 1.88}], "agreement": {"margin": 0.015, "all methods": {"on_each_member's_sign": {"agree": 3, "disagree": 0}, "on_each_pair's_order": {"agree": 2, "disagree": 1}}, "r²SCAN against r²SCAN+rVV10": {"on_each_member's_sign": {"agree": 3, "disagree": 0}, "on_each_pair's_order": {"agree": 2, "disagree": 1}, "mean_difference": -0.07, "mean_absolute_difference_as_percent_of_the_mean_size": 3.7, "mean_absolute_difference_in_changes_between_members_as_percent_of_their_mean_size": 9.1}, "PBEsol against r²SCAN+rVV10": {"on_each_member's_sign": {"agree": 3, "disagree": 0}, "on_each_pair's_order": {"agree": 2, "disagree": 1}, "mean_difference": 0.113, "mean_absolute_difference_as_percent_of_the_mean_size": 5.9, "mean_absolute_difference_in_changes_between_members_as_percent_of_their_mean_size": 20.0}, "LDA against r²SCAN+rVV10": {"on_each_member's_sign": {"agree": 3, "disagree": 0}, "on_each_pair's_order": {"agree": 2, "disagree": 1}, "mean_difference": 0.227, "mean_absolute_difference_as_percent_of_the_mean_size": 11.9, "mean_absolute_difference_in_changes_between_members_as_percent_of_their_mean_size": 27.3}}}, {"quantity": "the wurtzite phase's d33 with its plane clamped, in pm/V", "methods_and_checks": ["DFT, for one domain at 0 K, from structures that the learned potential PET-MAD proposed. Each functional has its own relaxations. Against measurements, the constants d of stress-free cells in r²SCAN+rVV10 had errors of −22 to +28% (9 values) in AlN and its alloys."], "members": [{"member": "Y", "r²SCAN+rVV10": 10.84, "r²SCAN": 10.37, "PBEsol": 12.89, "LDA": 13.19}, {"member": "La", "r²SCAN+rVV10": 7.42, "r²SCAN": 7.28, "PBEsol": 8.8, "LDA": 8.9}, {"member": "Ga", "r²SCAN+rVV10": 6.09, "r²SCAN": 5.82, "PBEsol": 6.74, "LDA": 6.88}], "agreement": {"margin": 0.05, "all methods": {"on_each_member's_sign": {"agree": 3, "disagree": 0}, "on_each_pair's_order": {"agree": 3, "disagree": 0}}, "r²SCAN against r²SCAN+rVV10": {"on_each_member's_sign": {"agree": 3, "disagree": 0}, "on_each_pair's_order": {"agree": 3, "disagree": 0}, "mean_difference": -0.293, "mean_absolute_difference_as_percent_of_the_mean_size": 3.6, "mean_absolute_difference_in_changes_between_members_as_percent_of_their_mean_size": 6.9}, "PBEsol against r²SCAN+rVV10": {"on_each_member's_sign": {"agree": 3, "disagree": 0}, "on_each_pair's_order": {"agree": 3, "disagree": 0}, "mean_difference": 1.36, "mean_absolute_difference_as_percent_of_the_mean_size": 16.8, "mean_absolute_difference_in_changes_between_members_as_percent_of_their_mean_size": 29.5}, "LDA against r²SCAN+rVV10": {"on_each_member's_sign": {"agree": 3, "disagree": 0}, "on_each_pair's_order": {"agree": 3, "disagree": 0}, "mean_difference": 1.54, "mean_absolute_difference_as_percent_of_the_mean_size": 19.0, "mean_absolute_difference_in_changes_between_members_as_percent_of_their_mean_size": 32.8}}}, {"quantity": "the wurtzite phase's thickness coupling kt², in %", "methods_and_checks": ["DFT, for one domain at 0 K, from structures that the learned potential PET-MAD proposed. Each functional has its own relaxations. Against measurements, the coupling of stress-free cells in r²SCAN+rVV10 had errors of −4 to +94% (7 values) in AlN and its alloys."], "members": [{"member": "Y", "r²SCAN+rVV10": 16.9, "r²SCAN": 15.7, "PBEsol": 19.4, "LDA": 20.9}, {"member": "La", "r²SCAN+rVV10": 8.4, "r²SCAN": 8.0, "PBEsol": 10.1, "LDA": 10.8}, {"member": "Ga", "r²SCAN+rVV10": 9.4, "r²SCAN": 8.7, "PBEsol": 10.0, "LDA": 10.9}], "agreement": {"margin": 0.15, "all methods": {"on_each_member's_sign": {"agree": 3, "disagree": 0}, "on_each_pair's_order": {"agree": 2, "disagree": 0, "too_close_to_tell": 1}}, "r²SCAN against r²SCAN+rVV10": {"on_each_member's_sign": {"agree": 3, "disagree": 0}, "on_each_pair's_order": {"agree": 3, "disagree": 0}, "mean_difference": -0.767, "mean_absolute_difference_as_percent_of_the_mean_size": 6.6, "mean_absolute_difference_in_changes_between_members_as_percent_of_their_mean_size": 9.4}, "PBEsol against r²SCAN+rVV10": {"on_each_member's_sign": {"agree": 3, "disagree": 0}, "on_each_pair's_order": {"agree": 2, "disagree": 0, "too_close_to_tell": 1}, "mean_difference": 1.6, "mean_absolute_difference_as_percent_of_the_mean_size": 13.8, "mean_absolute_difference_in_changes_between_members_as_percent_of_their_mean_size": 22.4}, "LDA against r²SCAN+rVV10": {"on_each_member's_sign": {"agree": 3, "disagree": 0}, "on_each_pair's_order": {"agree": 2, "disagree": 0, "too_close_to_tell": 1}, "mean_difference": 2.63, "mean_absolute_difference_as_percent_of_the_mean_size": 22.8, "mean_absolute_difference_in_changes_between_members_as_percent_of_their_mean_size": 29.4}}}, {"quantity": "the wurtzite phase's C33, in GPa", "methods_and_checks": ["DFT, for one domain at 0 K, from structures that the learned potential PET-MAD proposed. Each functional has its own relaxations. Against measurements, the stiffness of stress-free cells in r²SCAN+rVV10 had errors of −16 to +14% (19 values) in AlN and its alloys."], "members": [{"member": "Y", "r²SCAN+rVV10": 209.0, "r²SCAN": 211.0, "PBEsol": 188.0, "LDA": 194.0}, {"member": "La", "r²SCAN+rVV10": 232.0, "r²SCAN": 230.0, "PBEsol": 212.0, "LDA": 221.0}, {"member": "Ga", "r²SCAN+rVV10": 285.0, "r²SCAN": 286.0, "PBEsol": 264.0, "LDA": 274.0}], "agreement": {"margin": 1.5, "all methods": {"on_each_member's_sign": {"agree": 3, "disagree": 0}, "on_each_pair's_order": {"agree": 3, "disagree": 0}}, "r²SCAN against r²SCAN+rVV10": {"on_each_member's_sign": {"agree": 3, "disagree": 0}, "on_each_pair's_order": {"agree": 3, "disagree": 0}, "mean_difference": 0.333, "mean_absolute_difference_as_percent_of_the_mean_size": 0.7, "mean_absolute_difference_in_changes_between_members_as_percent_of_their_mean_size": 5.3}, "PBEsol against r²SCAN+rVV10": {"on_each_member's_sign": {"agree": 3, "disagree": 0}, "on_each_pair's_order": {"agree": 3, "disagree": 0}, "mean_difference": -20.7, "mean_absolute_difference_as_percent_of_the_mean_size": 8.5, "mean_absolute_difference_in_changes_between_members_as_percent_of_their_mean_size": 1.3}, "LDA against r²SCAN+rVV10": {"on_each_member's_sign": {"agree": 3, "disagree": 0}, "on_each_pair's_order": {"agree": 3, "disagree": 0}, "mean_difference": -12.3, "mean_absolute_difference_as_percent_of_the_mean_size": 5.1, "mean_absolute_difference_in_changes_between_members_as_percent_of_their_mean_size": 5.3}}}]}